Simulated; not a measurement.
{"material": "amorphous Al₆₄Si₂₅B₁₁ oxynitride with 39% N", "nominal_atomic_percent": {"Al": 27.12, "B": 4.66, "N": 22.47, "O": 35.15, "Si": 10.59}, "how_its_cells_were_made": "The learned potential PET-MAD-S 1.6 cooled 6 melts of about 99 atoms (starting temperature 3900 to 4400 K) at 110 to 120 K/ps, with its pressure corrected to DFT's, to 45% of their starting temperature, and then to 300 K in a few ps. VASP, in r²SCAN+rVV10 without spin, then relaxed each glass's atoms and volume at 0 K. Springs kept the hot anions from pairing. So fast a quench leaves more disorder than a real glass has, and the composition may really crystallise or unmix.", "caution": "Some of these results are doubtful; see the notes after them.", "cell": "Number 4 of 6. One cell's values scatter about the glass's.", "atoms_in_the_cell": {"Al": 26, "B": 4, "N": 22, "O": 34, "Si": 11}, "structure": {"method": "A learned potential's quench, last relaxed in r²SCAN+rVV10 by our DFT code.", "cubic_cell_side_angstrom": 10.317, "positions_angstrom": {"Al": [[0.7, 4.88, 5.53], [0.3, 4.39, 8.6], [0.27, 7.56, 3.89], [8.33, 0.95, 3.89], [9.37, 4.29, 1.13], [4.24, 9.43, 5.56], [8.04, 5.58, 4.43], [1.99, 8.0, 8.55], [7.62, 3.27, 8.72], [5.44, 4.45, 5.7], [2.89, 3.74, 6.58], [0.55, 1.82, 4.8], [3.94, 2.9, 1.43], [8.45, 6.03, 7.24], [1.35, 0.8, 0.36], [8.54, 3.31, 6.18], [2.8, 0.69, 8.12], [5.59, 1.91, 5.67], [6.3, 4.09, 0.87], [7.05, 9.28, 0.37], [9.79, 1.12, 7.81], [7.78, 8.74, 8.07], [1.37, 10.05, 3.31], [2.72, 5.78, 3.03], [2.91, 2.79, 4.06], [9.66, 7.11, 9.94]], "B": [[10.19, 1.86, 2.32], [3.86, 6.64, 6.83], [6.72, 5.61, 9.37], [8.72, 6.23, 2.37]], "N": [[4.44, 7.62, 5.94], [5.38, 0.31, 6.47], [10.2, 0.86, 3.27], [1.11, 8.88, 4.73], [4.82, 3.5, 10.26], [4.54, 1.37, 2.27], [0.06, 3.26, 2.35], [7.63, 1.49, 2.24], [2.31, 9.83, 1.52], [9.17, 5.02, 5.8], [8.77, 7.08, 3.56], [0.64, 4.34, 0.06], [6.43, 5.76, 5.08], [7.15, 5.08, 8.25], [5.1, 9.32, 0.93], [9.29, 2.93, 7.91], [2.75, 4.0, 2.44], [4.26, 3.08, 5.27], [7.97, 3.31, 0.26], [1.55, 3.33, 5.22], [6.24, 2.07, 8.38], [6.11, 9.39, 8.8]], "O": [[1.2, 6.02, 4.16], [8.23, 4.97, 2.67], [5.76, 3.53, 2.43], [6.47, 1.46, 4.26], [7.83, 0.48, 10.11], [1.02, 7.86, 10.09], [6.77, 3.26, 6.13], [9.05, 2.16, 5.03], [8.34, 8.21, 9.65], [8.08, 7.63, 6.86], [4.21, 6.13, 3.73], [4.12, 0.91, 9.42], [9.71, 5.99, 8.57], [2.56, 6.92, 1.7], [1.1, 0.81, 8.89], [9.27, 6.23, 1.11], [3.15, 9.22, 9.05], [7.75, 8.78, 1.85], [8.19, 9.62, 4.39], [3.96, 9.49, 3.73], [1.42, 4.71, 7.27], [0.76, 8.65, 7.5], [0.44, 8.33, 2.3], [2.19, 1.17, 4.04], [2.26, 2.24, 0.76], [6.43, 5.81, 0.29], [3.36, 2.52, 7.92], [6.16, 8.05, 3.79], [8.15, 0.16, 7.58], [3.02, 6.86, 7.87], [0.39, 0.69, 6.34], [4.1, 5.22, 6.66], [9.99, 1.33, 0.89], [2.75, 10.09, 6.56]], "Si": [[1.69, 8.18, 1.31], [5.3, 6.92, 4.61], [7.67, 8.48, 3.41], [1.19, 9.53, 6.22], [6.08, 1.93, 2.76], [4.64, 9.6, 9.67], [1.44, 3.59, 1.35], [4.1, 10.02, 2.18], [8.29, 1.64, 0.75], [6.42, 0.48, 7.77], [4.71, 2.44, 9.0]]}}, "density": {"method": "The volume that VASP's r²SCAN+rVV10 gave after the learned potential's quench.", "known_error": "It was 4% from the measured density (root mean square) in 45 oxide glasses and dense films.", "g_per_cm3": 2.88}, "thermal_conductivity": {"method": "Calculated by the harmonic theory of Allen and Feldman, in r²SCAN+rVV10 without spin, by our plane-wave PAW DFT code. That relaxed the cell's atoms again at its volume, to 0.003 eV/Å, and found its force constants by perturbation theory, at 500 eV and Γ. They were interpolated to 4×4×4 wavevectors, with the long-ranged forces of the Born charges. A mode's diffusivity sums its couplings to the others by the heat flux, and we gave that sum's delta function a Gaussian's standard deviation of 1.7 meV, which is four spacings of the lower half of the modes. The modes have Bose–Einstein statistics, and the structure is frozen at every temperature. Anharmonicity, the long free paths of sound waves, any electrons' heat and a film's interfaces are left out.", "known_error": "It usually reads low, and it failed its check on films. For about 55 bulk oxide glasses at room temperature, it gave a median 0.8 of the measured value, and 0.65 to 1.1 for eight in ten. About a quarter of those were measured as diffusivities, which we multiplied by our own heat capacities. For 19 oxide and nitride films the median was 0.8 too, but that range was 0.5 to 1.6, and it predicted the changes between one laboratory's films no better than assuming none. In–Zn and In–Ga–Zn oxides read 0.45 to 0.75, and no oxide of Hf or Zr could be checked. Other temperatures are nearly unchecked, and the cold values can be much lower still, as Si₃N₄'s was at 100 K.", "cautions": ["Some of these results are doubtful; see the notes after them."], "at_300_k_w_per_m_k": 1.22, "along_x_y_and_z_at_300_k_w_per_m_k": [1.31, 1.1, 1.26], "by_temperature_w_per_m_k": {"100 K": 0.483, "150 K": 0.757, "200 K": 0.963, "250 K": 1.11, "300 K": 1.22, "400 K": 1.37, "500 K": 1.45, "600 K": 1.5}, "notes_on_the_results": {"cautions": ["In this cell, halving or doubling the Gaussian changes the value at 100 K by 11%."]}}, "dielectric_response": {"method": "Perturbation theory in r²SCAN+rVV10 by our DFT code, on a shifted 2×2×2 mesh, with the ions' part from the harmonic modes at Γ. One soft mode can dominate that part in a cell.", "known_error": "These weren't themselves checked against measurements. In 356 oxide cells both constants were a median 2% above those of a method in VASP, whose static constant erred by about 25% against measured oxides. That one was 1.6 to 1.8 times too high for five of nine films with much La or Zr, and only 0.4 to 0.6 of the four highest measured constants, those of Nb₂O₅, SrTa₂O₆, LaLuO₃ and a bismuth borate.", "electronic_dielectric_constant": 3.17, "static_dielectric_constant": 7.49, "mean_born_charges_e": {"Al": 2.74, "B": 1.87, "N": -2.17, "O": -1.89, "Si": 3.03}}, "notes_on_the_results": {"caution": ["In this cell, as last relaxed in r²SCAN+rVV10 by our DFT code, boron has only two neighbours within 2 Å at 1 of 4 sites. The learned potential's fast quench often leaves such atoms, which a real glass needn't have. In r²SCAN+rVV10, cells with them typically have a harmonic mode at 1,800 to 2,100 cm⁻¹, which cells without them lack."]}, "run_times": ["r²SCAN+rVV10 relaxation, perturbation theory with a field and Allen–Feldman sums in our DFT code (97 atoms): 407 s on 16 vCPUs (AMD EPYC)."]}